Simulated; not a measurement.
{"formula": "CuScSnSe3", "space_group": "Cmcm", "property": "Mössbauer parameters", "of": {"nucleus": "119Sn"}, "method": {"name": "r²SCAN", "program": "dft", "known_error": "In our tests its isomer shifts missed 27 measured ones by 0.12 mm/s on average, and its splittings were typically a quarter off, and too large for tin(II)."}, "notes": ["The parameters are for atoms at rest. Velocities are for the γ ray of 23.87 keV. The splitting has the sign of eQVzz, for the excited level's tabulated quadrupole moment Q of −132 mb (Stone, IAEA, INDC(NDS)-0833, 2021).", "The isomer shift is against CaSnO₃ or SnO₂, from the density at the nucleus by a straight line that is fitted to the measured shifts of 27 sites. How well it ranks similar crystals hasn't been tested.", "Spin–orbit coupling is left out, which can move the gradients at and beside Sn. In our tests it moved some heavy elements' by next to nothing, and Bi's in Bi₂Se₃ by over half.", "The remaining notes are on the crystal's structure and ground state.", "r²SCAN puts Cu's and Ag's filled d levels too high, so such a compound's gap is typically 0.6 to 1.1 eV too narrow, and can close."], "values": {"sites": {"Sn": {"isomer_shift_mm_per_s": 3.94, "quadrupole_splitting_mm_per_s": 0.3, "Vzz_1e21_V_per_m2": -3.56, "asymmetry": 0.35, "Vzz_axis": "along a"}}}, "structure": {"cell": {"a": 3.914, "b": 13.302, "c": 10.116}, "sites": [["Cu", "4c", 0, 0.4699, 0.25], ["Sc", "4a", 0, 0, 0], ["Sn", "4c", 0, 0.7604, 0.25], ["Se", "4c", 0, 0.0805, 0.25], ["Se", "8f", 0, 0.3625, 0.0583]], "relaxed_in": "r²SCAN", "starting_structure": "a calculated one from the Open Quantum Materials Database"}, "ground_state": {"method": "r²SCAN", "program": "dft", "energy_above_hull_meV_per_atom": 50, "magnetic_order": "none"}, "notes_on_the_results": {"notes": ["By Löwdin's projections, Sn's valence shell holds 1.93 s and 1.57 p electrons, of which the p orbital along the axis of Vzz holds 0.54 electrons, and the two across it 0.51 each on average. These counts move charge from anions to cations, so they compare only between sites with like neighbours, and to about 0.03 electron. In our tests an imbalance of under 0.2 electron followed the gradient poorly. In a few test crystals an s electron was worth about +3.6 mm/s of shift, and a p electron −0.4."]}, "run_times": {"this_property": ["r²SCAN single point with electric field gradients (12 atoms, 180 k-points): 42 s on 4 vCPUs (Intel Xeon).", "r²SCAN single point (12 atoms, 180 k-points): 54 s on 4 vCPUs (Intel Xeon).", "Together these used 6.4 vCPU-minutes."]}}